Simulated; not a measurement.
{"formula": "SiO2", "space_group": "Pna2_1", "property": "relaxed structure and formation energy", "method": {"name": "r²SCAN", "program": "dft", "known_error": "On oxides and halides in our tests, it missed measured formation enthalpies by 0.07 eV per atom and volumes by 1% on average. Its competing phases and elements may have used any of our builds. Put on one zero, their energies agreed within 0.13 meV per atom in nine of ten, but about one magnetic run in fifty ended in another state."}, "notes": ["A learned potential took the relaxation's first steps, and DFT finished it. No distortion of lower symmetry was looked for, except any that an order of spins or orbitals brings, so the crystal may be unstable against one.", "The hull is built from a list of measured and predicted phases of these elements, in the same method. Most of those were relaxed by a learned potential and then loosely by DFT, which in a few left the potential's cell as it was.", "A label such as O1 counts that element's sites, in the structure's order.", "The formation energy is relative to diamond Si and O₂ molecules.", "A real form can lie above another if it is made at high pressure or temperature. DFT can also misrank two forms, as r²SCAN puts rutile above anatase, and hcp Co above bcc.", "The gap in r²SCAN is typically 20 to 30% too narrow, by our tests."], "structure": {"cell": {"a": 5.041, "b": 6.971, "c": 5.014}, "sites": [["Si", "4a", 0.0454, 0.1249, 0], ["O", "4a", 0.0159, 0.053, 0.3043], ["O", "4a", 0.1565, 0.6994, 0.4469]], "relaxed_in": "r²SCAN", "before_relaxation": {"source": "a calculated one from the Alexandria database", "space_group": "Pna2_1", "cell": {"a": 5.135, "b": 7.116, "c": 5.086}, "sites": [["Si", "4a", 0.0373, 0.125, 0], ["O", "4a", 0.0125, 0.0498, 0.3008], ["O", "4a", 0.1717, 0.7072, 0.4498]]}}, "values": {"formation_energy_eV_per_atom": -3.015, "energy_above_hull_meV_per_atom": 6, "cohesive_energy_eV_per_atom": 6.46, "band_gap_eV": 6.45, "gap_is_direct": true, "least_direct_gap_eV": 6.45, "density_g_per_cm3": 2.27, "volume_Å3_per_atom": 14.68, "magnetic_order": "none", "dimensions_of_bonding": 3, "is_polar": true, "nearest_neighbours_Å": {"Si–O": 1.61}, "neighbours": {"Si": "4 O at 1.61 Å [SiO₄ tetrahedron]", "O1": "2 Si at 1.61 Å (146° apart)", "O2": "2 Si at 1.61 Å (144° apart)"}, "shortest_distances_of_other_pairs_Å": {"Si–Si": 3.07}, "lowest_mixture_of_other_formulas": [{"formula": "Si6O13", "space_group": "C2/m", "share_of_atoms": 0.745, "formation_energy_eV_per_atom": -2.693, "structure_is_from": "the Materials Project"}, {"formula": "Si5O8", "space_group": "P1", "share_of_atoms": 0.255, "formation_energy_eV_per_atom": -2.453, "structure_is_from": "the Materials Project"}], "energy_above_that_mixture_meV_per_atom": -383}, "measured": ["Measured on SiO2 (α-quartz, P3121): band gap 8.9 eV.", "Measured on SiO2 (phase not stated): band gap 9.0 eV (indirect).", "Measured on SiO2 (phase not stated): band gap 9.0 eV (300 K).", "Measured on SiO2 (phase not stated): cohesive energy 1864.9 kJ/mol, or 6.4428 eV per atom (298 K).", "Measured on SiO2 (α): cohesive energy 6.395 eV per atom (0 K, from formation enthalpies).", "Measured on SiO2 (amorphous, silica glass): cohesive energy 6.42 eV per atom (mean atomisation enthalpy).", "Measured on SiO2 (hexagonal quartz-like): density 2.65 g/cm³.", "Measured on SiO2 (amorphous, fused quartz glass): density 2.2 g/cm³ (293 K).", "Measured on SiO2 (amorphous, fused quartz): density 2200 kg/m³ (298 K).", "Measured on SiO2 (alpha, P3121): formation enthalpy -910.94 kJ/mol (298 K).", "Measured on SiO2 (amorphous, vitreous): formation enthalpy -903.49 kJ/mol (298 K).", "Measured on SiO2 (alpha quartz, P3121): formation enthalpy -910.94 kJ/mol.", "Measured on SiO2 (P42/mnm): optical gap 8.75 eV (single crystal, 290 K, optical absorption threshold).", "Measured on SiO2 (P3221): volume 12.54 Å³/atom (diffraction).", "Measured on SiO2 (P3121): volume 12.56 Å³/atom (diffraction).", "Measured on SiO2 (P3221): volume 12.56 Å³/atom (diffraction)."], "notes_on_the_results": {"notes": ["Through its 4 O, Si shares corners with 4 Si (Si–O–Si 144 to 146°).", "The crystal lies 6 meV per atom above another structure of this formula, a measured one (COD 9005017) in space group P3_221. That structure has a formation energy of −3.021 eV per atom and 12.6 Å³ per atom, and is listed with 9 atoms in its primitive cell. On its own mesh of k-points, that structure's gap is 6.6 eV in r²SCAN.", "The relaxed crystal is itself among the listed phases, one from the Materials Project, and the Materials Project or the COD lists a sample in its space group.", "No moments survive from a start with parallel spins.", "The band gap is direct, at Γ. The valence bands are as high at the zone-boundary point k = (0, 0.5, 0.5), to within 0.01 eV. Here k is in the reciprocal axes of the conventional cell."]}, "run_times": {"relaxation_and_ground_state": ["The learned potential PET-MAD, first guess at the structure, which DFT may not use (12 atoms): 15 s on 4 vCPUs (AMD EPYC).", "r²SCAN single point, 2 runs (12 atoms): 17 s (72 k-points, spin-polarised) and 22 s (216 k-points) on 4 vCPUs.", "r²SCAN relaxation (12 atoms, 72 k-points, 5 steps): 17 s on 4 vCPUs (AMD EPYC).", "r²SCAN single point with band energies, 3 runs (12 atoms, 72 k-points): from 11 s (bands at 8 k-points) to 15 s (bands at 90 k-points) on 4 vCPUs (AMD EPYC), summing to 39 s.", "Together these used 7.3 vCPU-minutes."]}}